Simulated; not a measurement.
{"formula": "Sc2PdAl", "space_group": "P4/mmm", "property": "electric field gradients and quadrupole couplings", "method": {"name": "r²SCAN", "program": "our DFT code", "known_error": "In our tests on 74 crystals, 83 quadrupole couplings of various elements lay typically 10% from the measured ones, and within 25% four times in five, though small ones can be far off."}, "notes": ["The gradients are for atoms at rest. Vzz is the tensor's principal value of largest size. A coupling is the size of eQVzz/h, for the isotope's tabulated quadrupole moment Q (Stone, IAEA, INDC(NDS)-0833, 2021).", "The gradient at Pd is what is left of large parts that cancel. In our repeats of gradients over 0.3 × 10²¹ V/m² that passed our other checks, our DFT code's and VASP's sizes differed by over a quarter at 3 of 36 sites of Pd and 12 of 55 of Pt."], "caution": "Some of these results are doubtful; see the notes after them.", "values": {"sites": {"Sc": {"Vzz_1e21_V_per_m2": -1.41, "asymmetry": 0.98, "isotope": "45Sc", "quadrupole_coupling_size_MHz": 7.48, "highest_NQR_line_MHz": 1.44}, "Pd": {"Vzz_1e21_V_per_m2": 4.63, "asymmetry": 0.0, "isotope": "105Pd", "quadrupole_coupling_size_MHz": 73.8, "highest_NQR_line_MHz": 22.1}, "Al": {"Vzz_1e21_V_per_m2": -0.02}}}, "structure": {"cell": {"a": 4.679, "c": 3.406}, "sites": [["Sc", "2e", 0, 0.5, 0.5], ["Pd", "1a", 0, 0, 0], ["Al", "1c", 0.5, 0.5, 0]], "relaxed_in": "r²SCAN", "starting_structure": "a calculated one from the Alexandria database"}, "ground_state": {"method": "r²SCAN", "program": "our DFT code", "energy_above_hull_meV_per_atom": 38, "magnetic_order": "none"}, "notes_on_the_results": {"notes": ["At Al, a coarser mesh of k-points changes the gradient by 51%.", "By Löwdin's projections, Al's p orbital along the axis of Vzz holds 0.84 electrons, and the two across it 0.94 each on average. These counts move charge from anions to cations, so they compare only between sites with like neighbours, and to about 0.03 electron. In our tests an imbalance of under 0.2 electron followed the gradient poorly.", "At Sc and Pd, a coarser mesh of k-points may change the gradient by up to a quarter, or by 0.04 × 10²¹ V/m² where it is small.", "At Al the asymmetry comes out as 0.00, with Vzz along c, and 27Al's coupling and highest NQR line as 0.088 and 0.026 MHz. Only Vzz is given as a value, and it shows only that the gradient is near zero, since in a metal so small a one may be mostly the k-mesh's noise.", "Where the asymmetry is near 1, Vzz's sign and axis say little.", "The remaining notes are on the crystal's structure and ground state.", "Another structure of this formula, one from Alexandria in space group P4/mmm too but with its atoms arranged differently, lies 19 meV per atom below the crystal."]}, "run_times": {"this_property": ["Our DFT code, r²SCAN single point with electric field gradients (4 atoms, 13,294 k-points): 14 s on 16 vCPUs (Intel Xeon).", "Our DFT code, r²SCAN single point with electric field gradients (4 atoms, 5,400 k-points): 11 s on 4 vCPUs (AMD EPYC).", "Our DFT code, r²SCAN single point (4 atoms, 2,816 k-points): 10 s on 4 vCPUs (AMD EPYC).", "Together these used 5.1 vCPU-minutes."]}}